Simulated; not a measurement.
{"formula": "SrMg2Sb2", "space_group": "P-3m1", "property": "point defect", "of": {"defect": "Mg vacancy"}, "method": {"name": "HSE06 supercell at one k-point, with the atoms held where r²SCAN+rVV10 left them after a search in PBEsol, and corrected for its size", "program": "VASP 6.6.1, with our DFT code for the band gap and the permittivities, and pydefect 0.10.1 for the correction"}, "notes": ["Charges from +4 to −2 were calculated, in a supercell of 50 atoms whose images lie 11.3 Å apart. There, at one mean-value k-point, away from Γ, VASP relaxed 27 defect structures with PBEsol, and then, with r²SCAN+rVV10, the best at each charge that the defect held. A relaxation stops, often at its first step in the second functional, once it is predicted to gain under 4 meV more in the first or 8 meV in the second, and that gain is counted. One that runs out of steps may have up to 50 meV left. The size correction (after Kumagai and Oba) uses a static permittivity of 13.2 to 14.6 by axis.", "At a charge of 0 or above, the vacancy's holes can bond the anions around it in many ways. So further starting structures brought those anions together, or moved one towards the empty site. The most promising new structures, if any, were also relaxed in r²SCAN+rVV10, and count where it finds them clearly lower. A still lower one isn't ruled out.", "The remaining notes are on the crystal's structure and ground state.", "The gap in r²SCAN+rVV10 is typically 20 to 30% too narrow, by our tests.", "With spin–orbit coupling a gap in r²SCAN+rVV10 is usually too narrow, so it needn't be nearer the real one than the gap without."], "caution": "Some of these results are doubtful; see the notes after them.", "values": {"host_band_gap_eV": 1.5, "stable_charges": [0, -1, -2], "further_charges_may_be_stable": true, "transition_levels": [{"charges": "0/-1", "above_valence_band_eV": null, "below_conduction_band_eV": null}, {"charges": "-1/-2", "above_valence_band_eV": null, "below_conduction_band_eV": null}]}, "structure": {"cell": {"a": 4.708, "c": 7.821}, "sites": [["Sr", "1a", 0, 0, 0], ["Mg", "2d", "1/3", "2/3", 0.3723], ["Sb", "2d", "1/3", "2/3", 0.7429]], "relaxed_in": "r²SCAN+rVV10", "starting_structure": "a measured one from the Crystallography Open Database"}, "ground_state": {"method": "r²SCAN+rVV10", "program": "our DFT code", "energy_above_hull_meV_per_atom": 0, "magnetic_order": "none"}, "notes_on_the_results": {"notes": ["VASP then ran HSE06 on five of the defect's structures and on the perfect cell, with the atoms held. Those are the states that were stable in r²SCAN or might become so, and the hybrid hasn't tested any other charge. The valence-band top is the perfect cell's highest level, moved by r²SCAN's step from its k-point to the true top, and the gap of 1.5 eV is HSE06's by our DFT code. These values leave out spin–orbit coupling, which narrows the ground state's gap by 0.21 eV.", "A carrier is widely spread in the hybrid. In so small a cell its exchange with itself and the size correction then make its level too deep, so that isn't settled. In our tests such acceptors came out 0.15 to 0.35 eV deeper than measured.", "As the Fermi level rises through the gap, the defect's charge goes from 0 to −1, then −2. (0/−1) isn't settled: at a charge of 0, a further hole may well be held like the one before it, but this method can't show by how much. (−1/−2) isn't settled, and came out 0.37 eV above the valence-band top and 1.13 eV below the conduction-band bottom. It isn't known whether the defect can turn positive.", "Counting from the valence-band top, the study from r²SCAN+rVV10's energies, in the same gap, has (0/−1) shallow, about 0.035 eV from the valence-band top by a hydrogen-like model; (−1/−2) shallow, about 0.14 eV from the valence-band top by a hydrogen-like model.", "At a charge of −2, its 4 nearest Sb (at first 2.86 to 2.90 Å away) move about 0.05 Å outwards, and its 3 nearest Mg (at first 3.37 Å away) move about 0.2 Å inwards. At a charge of −1, with one unpaired electron, its 4 nearest Sb (at first 2.86 to 2.90 Å away) move about 0.05 Å outwards, and its 3 nearest Mg (at first 3.37 Å away) move about 0.2 Å inwards.", "At a charge of −1 a carrier has a wide orbital, which in so small a cell gains up to 0.09 eV too much by exchange with itself, so it may be bound that much less.", "These further numbers aren't settled. By HSE06's own states, at +3, +2, 0, −1 and −2, (0/−1) lies 0.10 eV inside the valence band. The energy of so spread a hole depends on the cell. At its one k-point, the perfect crystal's highest filled level lies 0.16 eV below the valence-band top, and the hole gains up to 0.09 eV by exchange with itself."], "on_the_method": {"known_error": "This sort of defect wasn't checked systematically, but donors' levels deeper than 0.1 eV were 0.3 eV from measured ones on average, and anion vacancies' 0.5 eV."}}, "run_times": {"this_property": ["Our DFT code, r²SCAN single point, 2 runs (5 atoms): 5 s (75 k-points) and 7 s (288 k-points) on 4 vCPUs (AMD EPYC).", "Our DFT code, r²SCAN single point with band energies, 2 runs (5 atoms, 75 k-points): 6 s (bands at 22 k-points) and 9 s (bands at 68 k-points) on 4 vCPUs (AMD EPYC).", "Our DFT code, HSE06 single point with band energies (5 atoms, 144 k-points, bands at 1 k-point): 16 s on 16 vCPUs (AMD EPYC).", "Our DFT code, r²SCAN single point with band energies (5 atoms, 144 k-points, bands at 4 k-points): 3 s on 4 vCPUs (AMD EPYC).", "Our DFT code, r²SCAN DFPT Γ-point phonons, permittivity and Born charges with their ground state (5 atoms, 144 k-points, 405-point k-mesh for the density and further k-points of its own for the field's response): 48 s on 16 vCPUs (Intel Xeon).", "pydefect, finite-size charge corrections, 31 runs: 2 to 3 s each on 4 vCPUs (AMD EPYC), summing to 72 s.", "Its runs, timed or not, include those on the perfect crystal, and the semilocal search for the defect's structures."]}}